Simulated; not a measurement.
{"formula": "SrPdPtIn2", "space_group": "P4/nmm", "property": "electric field gradients and quadrupole couplings", "method": {"name": "r²SCAN", "program": "our DFT code", "known_error": "These runs use's own PAW data, which differ from the ground state's."}, "notes": ["The gradients are for atoms at rest. Vzz is the tensor's principal value of largest size. A coupling is the size of eQVzz/h, for the isotope's tabulated quadrupole moment Q (Stone, IAEA, INDC(NDS)-0833, 2021). A site's number counts its element's sites in the structure's order.", "Spin–orbit coupling is left out, which can move the gradients at and beside Pt and In. In our tests it moved some heavy elements' by next to nothing, and Bi's in Bi₂Se₃ by over half.", "We haven't compared a gradient at Pt with measurement, so the known error doesn't cover it."], "caution": "Some of these results are doubtful; see the notes after them.", "structure": {"origin_choice": 2, "cell": {"a": 4.694, "c": 10.629}, "sites": [["Sr", "2c", 0.25, 0.25, 0.2408], ["Pd", "2a", 0.75, 0.25, 0], ["Pt", "2c", 0.25, 0.25, 0.6311], ["In", "2b", 0.75, 0.25, 0.5], ["In", "2c", 0.25, 0.25, 0.8802]], "relaxed_in": "r²SCAN", "starting_structure": "a calculated one from the Open Quantum Materials Database"}, "values": {"sites": {"Sr": {"Vzz_1e21_V_per_m2": 1.35, "asymmetry": 0.0, "isotope": "87Sr", "quadrupole_coupling_size_MHz": 9.93, "highest_NQR_line_MHz": 1.65}, "Pd": {"Vzz_1e21_V_per_m2": 6.66, "asymmetry": 0.0, "isotope": "105Pd", "quadrupole_coupling_size_MHz": 106, "highest_NQR_line_MHz": 31.9}, "Pt": {"Vzz_1e21_V_per_m2": -4.2, "asymmetry": 0.0, "Vzz_axis": "along c (towards a neighbouring In)"}, "In1": {"Vzz_1e21_V_per_m2": 1.38, "asymmetry": 0.0, "isotope": "115In", "quadrupole_coupling_size_MHz": 25.8, "highest_NQR_line_MHz": 4.3}, "In2": {"Vzz_1e21_V_per_m2": -6.77, "asymmetry": 0.0, "isotope": "115In", "quadrupole_coupling_size_MHz": 126, "highest_NQR_line_MHz": 21.1}}}, "ground_state": {"method": "r²SCAN", "program": "our DFT code", "energy_above_hull_meV_per_atom": 12, "magnetic_order": "none"}, "notes_on_the_results": {"notes": ["By Löwdin's projections in our DFT code, Pt's d orbitals hold 9.14 electrons, and dxy + dx²−y² − (dxz + dyz)/2 − dz² is +0.01, with z along the axis of Vzz. These counts move charge from anions to cations, so they compare only between sites with like neighbours, and to about 0.03 electron. A positive imbalance makes Vzz more positive, but uneven p orbitals, which aren't counted, often outweigh it.", "The gradient at Pd and Pt is what is left of large parts that cancel. In our repeats of gradients over 0.3 × 10²¹ V/m² that passed our other checks, our DFT code's and VASP's sizes differed by over a quarter at 3 of 36 sites of Pd.", "At Sr, Pd, In1 and In2, a coarser mesh of k-points may change the gradient by up to a quarter, or by 0.04 × 10²¹ V/m² where it is small."]}, "run_times": {"this_property": ["Our DFT code, r²SCAN single point with electric field gradients (10 atoms, 1,690 k-points): 1.7 min on 4 vCPUs (Intel Xeon).", "Our DFT code, r²SCAN single point with electric field gradients on a coarser k-mesh as a check (10 atoms, 784 k-points): 1.8 min on 4 vCPUs (Intel Xeon).", "Our DFT code, r²SCAN single point (10 atoms, 384 k-points): 30 s on 4 vCPUs (AMD EPYC).", "Together these used 16 vCPU-minutes."]}}